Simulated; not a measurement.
{"formula": "RbSrInBr6", "space_group": "P-31c", "property": "spin–orbit splittings at the band edges", "method": {"name": "r²SCAN with spin–orbit coupling", "program": "dft", "known_error": "In our tests on 11 semiconductors with no atom heavier than tellurium, r²SCAN's split-off energies were typically 5% under the measured ones (in Carrier and Wei, arXiv:cond-mat/0403409), while its gaps are usually too narrow, and its spin splittings have had only one test against measurement (Sakano et al., arXiv:1205.3005)."}, "notes": ["The bands, and so the gap, were made self-consistent with spin–orbit coupling, with no atom moved.", "The crystal has an inversion, which with time reversal keeps every level twofold, so no band's spins are split.", "Coordinates of k are in the reciprocal axes of the conventional cell.", "The remaining notes are on the crystal's structure and ground state.", "The gap of a halide in r²SCAN+rVV10 is typically 25 to 35% too narrow, by our tests."], "structure": {"cell": {"a": 7.531, "c": 13.799}, "sites": [["Rb", "2b", 0, 0, 0], ["Sr", "2c", "1/3", "2/3", 0.25], ["In", "2d", "2/3", "1/3", 0.25], ["Br", "12i", 0.0348, 0.3888, 0.6345]], "relaxed_in": "r²SCAN+rVV10", "starting_structure": "a calculated one from the Alexandria database"}, "values": {"r²SCAN_gap_without_the_coupling_eV": 3.43, "r²SCAN_gap_with_the_coupling_eV": 3.36, "valence_top_at": "near k = (0.67, −0.33, 0.33)", "conduction_bottom_at": "Γ", "valence_spin_splitting_meV": 0, "valence_spin_splitting_coefficient_α_eV_Å": 0, "conduction_spin_splitting_meV": 0, "conduction_spin_splitting_coefficient_α_eV_Å": 0}, "ground_state": {"method": "r²SCAN+rVV10", "program": "dft", "energy_above_hull_meV_per_atom": 51, "magnetic_order": "none"}, "notes_on_the_results": {"notes": ["Without the coupling, neither edge is a threefold level that lies clear of the other bands, so no split-off energy is given."]}, "run_times": {"this_property": ["r²SCAN single point, 2 runs (18 atoms): 7 s (18 k-points) and 11 s (75 k-points) on 4 vCPUs (AMD EPYC).", "r²SCAN single point with band energies, 2 runs (18 atoms, 18 k-points): 9 s (bands at 21 k-points) and 10 s (bands at 30 k-points) on 16 vCPUs (Intel Xeon).", "r²SCAN+SOC single point with band energies (18 atoms, 18 k-points, with a search for the band edges over many further k-points): 16 s on 16 vCPUs (Intel Xeon).", "Together these used 11 vCPU-minutes."]}}